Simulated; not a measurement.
{"formula": "SrBeUN3", "space_group": "P2_1/m", "property": "magnetic ordering temperature, exchange couplings and magnons", "method": {"name": "r²SCAN fit to collinear orders' energies, with a classical Monte Carlo", "program": "The DFT code and UppASD 6.0.2", "known_error": "Our tests had too few crystals with such spins to give its error."}, "notes": ["The couplings are from the energies of collinear orders, with the relaxed crystal held. 17 runs were made, in cells of up to 24 atoms. The k-meshes have 30 to 60 points.", "The Curie–Weiss temperature is much rougher than an ordering temperature, and can have the wrong sign where couplings compete.", "With the same couplings, quantum spins S would have mean-field and Curie–Weiss temperatures (S + 1)/S times as large as these classical ones.", "The remaining notes are on the crystal's structure and ground state.", "A partly filled 5f shell has several states in r²SCAN, and a calculation can end in one that is up to 0.1 eV per atom above the lowest, with another gap and another ranking of the magnetic orders. In our tests against measurement, r²SCAN bound U₂N₃ too strongly, by 0.12 to 0.15 eV per atom, though it had UN's formation energy right.", "The ground state's moments on uranium are the spins alone, without the orbital moments that spin–orbit coupling brings. The real moments on uranium, and their order, may be quite different, or they may vanish.", "r²SCAN puts the filled 5f levels of uranium too high and the empty ones too low, so the real gap may be much wider than r²SCAN's.", "With spin–orbit coupling a gap in r²SCAN is usually too narrow, so it needn't be nearer the real one than the gap without.", "r²SCAN can choose the wrong magnetic order, or give one to a crystal that really has none."], "caution": "Some of these results are doubtful; see the notes after them.", "values": {"neel_temperature_K": null}, "structure": {"cell": {"a": 7.117, "b": 3.43, "c": 7.331, "beta": 103.44}, "sites": [["Sr", "2e", 0.2315, 0.25, 0.1871], ["Be", "2e", 0.5986, 0.25, 0.0681], ["U", "2e", 0.1756, 0.25, 0.6696], ["N", "2e", 0.4766, 0.25, 0.8437], ["N", "2e", 0.8432, 0.25, 0.1344], ["N", "2e", 0.8543, 0.25, 0.5458]], "relaxed_in": "r²SCAN", "starting_structure": "a calculated one from the Alexandria database"}, "ground_state": {"method": "r²SCAN", "program": "dft", "energy_above_hull_meV_per_atom": 35, "magnetic_order": "antiferromagnetic"}, "notes_on_the_results": {"notes": ["Because of the f moments of U, none of the figures below is given as a value.", "They are fitted to E = −Σ J e·e over pairs of unit vectors, so a positive J favours parallel spins. There are 7 couplings, out to 7.3 Å, which take in those of longer bonds. Of the couplings, 2 are too small to tell from none, and taken as none. The fit has no separate term for 2 bonds within that reach, the shortest at 6.00 Å, so their couplings are either missing or taken in by others. The model lacks a coupling between spins two steps apart along a row of neighbours, at 6.9 Å, which no order in a merely doubled cell can show. The fit misses the energies by 0.09 meV per spin, where those energies span 13 meV per spin. The spins are U 1.0 μB, by the orders' net moments. Spin–orbit coupling is left out, and the functional describes the f moments of U badly, so what follows may be far from the truth.", "The chief couplings in meV, each with the first atom's number of such neighbours and how their spins lie: U–U −6.18 (2 at 3.43 Å, opposed), −0.56 (2 at 3.53 Å, half opposed), −0.18 (2 at 5.98 Å, half opposed), −0.11 (2 at 6.19 Å, half opposed), +0.17 (2 at 7.12 Å, parallel).", "All of one atom's couplings add up to: U +12.7 meV. In such a sum each counts as positive where it favours this order. In the model, parallel spins lie 13 meV per spin above this order, with the structure held.", "This order isn't quite stable in the model, but cooling it in UppASD finds nothing that is lower by a thousandth of its energy.", "In a classical Monte Carlo (UppASD) it orders at 5.1 K, against 49 K in mean field. In one direction the order has next to no stiffness, so the Monte Carlo's figure depends much on the shape of the sample that was simulated, and isn't given as a value. The Curie–Weiss temperature is −53 K for these classical spins.", "Magnons, by UppASD's linear spin-wave theory without anisotropy: their band is 27 meV wide, and long waves travel at 4.1 km/s in the fastest direction. The long waves' speed in the slowest direction couldn't be settled."]}, "run_times": {"this_property": ["r²SCAN single point, 3 runs (24 atoms, 30 k-points, spin-polarised): 6 to 8 s each on 16 vCPUs, summing to 20 s.", "r²SCAN single point, 14 runs (spin-polarised): from 9 s (12 atoms, 60 k-points) to 14 s (24 atoms, 30 k-points) on 4 vCPUs (AMD EPYC), summing to 2.9 min.", "UppASD, classical Heisenberg Monte Carlo temperature scan with the model's ground state and spin waves (4 spins and 20 couplings per cell, supercells of some thousands of spins): 29 s on 16 vCPUs (Intel Xeon).", "Together these used 25 vCPU-minutes."]}}